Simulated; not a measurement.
{"formula": "Cu3Ga3Te4Se2", "space_group": "C2", "property": "point defect", "of": {"defect": "Se vacancy", "site": ["Se", "2a", 0, 0.2501, 0]}, "method": {"name": "HSE06 supercell at one k-point, with the atoms held where r²SCAN+rVV10 left them after a search in PBEsol, and corrected for its size", "program": "VASP 6.6.1, with our DFT code for the band gap and the permittivities, and pydefect 0.10.1 for the correction", "known_error": "Seven anion vacancies' levels were 0.5 eV from measured ones on average."}, "notes": ["Charges from +2 to −2 were calculated, in a supercell of 96 atoms whose images lie 11.7 Å apart. There, at one mean-value k-point, away from Γ, VASP relaxed 14 defect structures with PBEsol, and then, with r²SCAN+rVV10, the best at each charge that the defect held. A relaxation stops, often at its first step in the second functional, once it is predicted to gain under 4 meV more in the first or 8 meV in the second, and that gain is counted. One that runs out of steps may have up to 50 meV left. The size correction (after Kumagai and Oba) uses a static permittivity of 12.6 to 13.5 by axis. Of three sites it is on the one that is lowest at a charge of +2, by 0.08 and 0.25 eV in PBEsol. Its other charges were started only there, and on another site its levels may differ.", "Only the nearest neighbours are listed, so longer bonds may be left out.", "The remaining notes are on the crystal's structure and ground state.", "r²SCAN+rVV10 puts Cu's and Ag's filled d levels too high, so such a compound's gap is typically 0.6 to 1.1 eV too narrow, and can close.", "With spin–orbit coupling a gap in r²SCAN+rVV10 is usually too narrow, so it needn't be nearer the real one than the gap without."], "caution": "The crystal's structure or ground state is in some doubt; see the notes after the results.", "structure": {"cell": {"a": 35.382, "b": 5.875, "c": 5.86, "beta": 99.27}, "sites": [["Cu", "4c", 0.0363, 0, 0.2854], ["Cu", "4c", 0.1253, 0.5145, 0.3844], ["Cu", "4c", 0.2057, 0.5201, 0.9399], ["Ga", "4c", 0.0385, 0.498, 0.7887], ["Ga", "4c", 0.1246, 0.9961, 0.865], ["Ga", "4c", 0.2066, 0.9907, 0.4686], ["Te", "4c", 0.0812, 0.2501, 0.5629], ["Te", "4c", 0.0811, 0.7529, 0.0913], ["Te", "4c", 0.1663, 0.2633, 0.1652], ["Te", "4c", 0.2499, 0.2538, 0.7637], ["Se", "2a", 0, 0.2501, 0], ["Se", "2b", 0, 0.7478, 0.5], ["Se", "4c", 0.1649, 0.7494, 0.6637]], "relaxed_in": "r²SCAN+rVV10", "starting_structure": "a calculated one from the Materials Project"}, "values": {"host_band_gap_eV": 1.31, "stable_charges": [0, -2], "further_charges_may_be_stable": true, "transition_levels": [{"charges": "0/-2", "above_valence_band_eV": 0.92, "below_conduction_band_eV": 0.39}]}, "ground_state": {"method": "r²SCAN+rVV10", "program": "our DFT code", "energy_above_hull_meV_per_atom": 17, "magnetic_order": "none"}, "notes_on_the_results": {"notes": ["VASP then ran HSE06 on three of the defect's structures and on the perfect cell, with the atoms held. Those are the states that were stable in r²SCAN or might become so, and the hybrid hasn't tested any other charge. The valence-band top is the perfect cell's highest level, moved by r²SCAN's step from its k-point to the true top, and the gap of 1.3 eV is HSE06's by our DFT code. These values leave out spin–orbit coupling, which narrows the ground state's gap by 0.13 eV.", "As the Fermi level rises through the gap, the defect's charge goes from 0 to −2. (0/−2) lies 0.92 eV above the valence-band top and 0.39 eV below the conduction-band bottom. It takes more than one electron at once, but there the charge −1 lies 0.02 eV higher, so near that a negative U isn't shown. No positive state was found to be stable in the gap.", "Counting from the valence-band top, the study from r²SCAN+rVV10's energies, in the same gap, has (0/−1) at 0.69 eV; (−1/−2) at 1.00 eV. Not all of that study's levels are settled.", "At a charge of 0, its 2 nearest Cu (at first 2.43 Å away) move about 0.65 Å outwards, and its 2 nearest Ga (at first 2.46 Å away) move about 0.45 Å inwards. At a charge of −2, one Cu atom nearby moves 1.3 Å towards the site, and then has 1 Cu at 2.41 Å, 2 Ga at 2.48 to 2.57 Å and 2 Te at 2.69 to 2.84 Å, while one other Cu atom moves 1.2 Å towards the site.", "The remaining notes are on the crystal's structure and ground state.", "The ground state's band edges weren't searched for again with spin–orbit coupling, so its gap with that may be too wide."]}, "run_times": {"this_property": ["Our DFT code, r²SCAN single point (24 atoms, 20 k-points): 29 s on 4 vCPUs (AMD EPYC 9R45).", "Our DFT code, r²SCAN single point (24 atoms, 80 k-points): 26 s on 16 vCPUs (AMD EPYC).", "Our DFT code, r²SCAN single point with band energies, 3 runs (24 atoms): from 54 s (35 k-points, bands at 4 k-points) to 5.1 min (42 k-points, bands at 62 k-points) on 4 vCPUs (Intel Xeon), summing to 7.1 min.", "Our DFT code, HSE06 single point with band energies (24 atoms, 25 k-points, bands at 1 k-point): 7.7 min on 32 vCPUs (Intel Xeon).", "Our DFT code, r²SCAN DFPT Γ-point phonons, permittivity and Born charges with their ground state (24 atoms, 80 k-points, further k-points of its own for the field's response): 12 min on 16 vCPUs (AMD EPYC).", "pydefect, finite-size charge corrections, 15 runs: 2 to 4 s each on 4 vCPUs, summing to 40 s.", "Its runs, timed or not, include those on the perfect crystal, and the semilocal search for the defect's structures."]}}